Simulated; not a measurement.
{"formula": "RaSr2As2", "space_group": "P-3m1", "property": "spin–orbit splittings at the band edges", "method": {"name": "r²SCAN with spin–orbit coupling", "program": "dft", "known_error": "In our tests on 11 semiconductors with no atom heavier than tellurium, r²SCAN's split-off energies were typically 5% under the measured ones (in Carrier and Wei, arXiv:cond-mat/0403409), while its gaps are usually too narrow, and its spin splittings have had only one test against measurement (Sakano et al., arXiv:1205.3005)."}, "notes": ["The bands, and so the gap, were made self-consistent with spin–orbit coupling, with no atom moved.", "The crystal has an inversion, which with time reversal keeps every level twofold, so no band's spins are split.", "The remaining notes are on the crystal's structure and ground state.", "Nearly all the compounds of Ra from which the hull is built are copies of like elements' compounds, so a missing competing phase is likelier than usual.", "The gap in r²SCAN+rVV10 is typically 20 to 30% too narrow, by our tests."], "values": {"r²SCAN_gap_without_the_coupling_eV": 1.75, "r²SCAN_gap_with_the_coupling_eV": 1.74, "valence_top_at": "M", "conduction_bottom_at": "M", "valence_spin_splitting_meV": 0, "valence_spin_splitting_coefficient_α_eV_Å": 0, "conduction_spin_splitting_meV": 0, "conduction_spin_splitting_coefficient_α_eV_Å": 0}, "structure": {"cell": {"a": 5.133, "c": 8.185}, "sites": [["Ra", "1a", 0, 0, 0], ["Sr", "2d", "1/3", "2/3", 0.3555], ["As", "2d", "1/3", "2/3", 0.7503]], "relaxed_in": "r²SCAN+rVV10", "starting_structure": "a guess, made by putting other elements into another crystal's structure, with its cell estimated from like compounds, by learned potentials and a fit to DFT's volumes"}, "ground_state": {"method": "r²SCAN+rVV10", "program": "dft", "energy_above_hull_meV_per_atom": 0, "magnetic_order": "none"}, "notes_on_the_results": {"notes": ["Without the coupling, neither edge is a threefold level that lies clear of the other bands, so no split-off energy is given."]}, "run_times": {"this_property": ["r²SCAN single point, 2 runs (5 atoms): 7 s (75 k-points) and 14 s (243 k-points) on 4 vCPUs (Intel Xeon).", "r²SCAN single point with band energies, 2 runs (5 atoms, 75 k-points): 11 s (bands at 11 k-points) and 20 s (bands at 64 k-points) on 4 vCPUs (Intel Xeon).", "r²SCAN+SOC single point with band energies (5 atoms, 75 k-points, with a search for the band edges over many further k-points): 82 s on 16 vCPUs (Intel Xeon).", "Together these used 25 vCPU-minutes."]}}